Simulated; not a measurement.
{"formula": "Ca2AuGe3", "space_group": "Fddd", "property": "Bader charges", "method": {"name": "r²SCAN, with Bader's analysis of the density", "program": "our DFT code", "known_error": "In our tests on over 100 crystals, our DFT code's and VASP's mean charges of an element differed by 0.01 e in the median, and by about 0.3 e at most, in perchlorates, where our DFT code's match a calculation with all the electrons."}, "notes": ["A Bader charge is not an oxidation state: in a salt it's usually smaller, and in an alloy it also counts how the atoms share the space.", "Our own script averages the atoms' charges, and gives any maximum of the density on a bond between two like atoms of a non-metal or metalloid to those atoms.", "Electrons between the atoms, as in an electride, count as an atom's unless the density has a maximum there.", "The values leave out spin–orbit coupling."], "values": {"mean_charges_e": {"Ca": 1.43, "Au": -1.13, "Ge": -0.58}, "mean_basin_volumes_Å3": {"Ca": 14.6, "Au": 30.2, "Ge": 25.5}}, "structure": {"origin_choice": 2, "cell": {"a": 8.483, "b": 14.685, "c": 17.429}, "sites": [["Ca", "16g", 0.125, 0.125, -0.0007], ["Ca", "16g", 0.125, 0.125, 0.5008], ["Au", "16f", 0.125, 0.2917, 0.125], ["Ge", "16f", 0.125, 0.4599, 0.125], ["Ge", "32h", 0.1228, 0.2923, 0.8692]], "relaxed_in": "r²SCAN", "starting_structure": "a calculated one from the Alexandria database"}, "ground_state": {"method": "r²SCAN", "program": "our DFT code", "energy_above_hull_meV_per_atom": 4, "magnetic_order": "none"}, "run_times": {"this_property": ["Our DFT code, r²SCAN single point with Bader charges (24 atoms, 180 k-points): 67 s on 16 vCPUs (Intel Xeon)."]}}